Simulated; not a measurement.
{"formula": "SrSb2O4", "space_group": "C2/m", "property": "Seebeck coefficient against doping and temperature", "of": {"carriers": "holes"}, "method": {"name": "Boltzmann equation at a constant relaxation time, on HSE06's bands with spin–orbit coupling, as our own script fitted them to its levels and r²SCAN's", "program": "The DFT code and BoltzTraP2 26.3.1", "known_error": "In our only tests with gaps over 1 eV in r²SCAN, on three oxides and TiCoSb, whose gaps reach 2.2 eV, it fell short of all 14 measured coefficients, typically by a third. Our checks add no k-points between the lines that a note describes, so a value can occasionally be off by several times what they show, above all where many bands cross near an edge, as in a supercell."}, "notes": ["Each mass is that of one parabolic band with as many holes and the same conductivity or Seebeck coefficient.", "While one sign of carrier conducts, the coefficient depends on how the relaxation time changes with energy, and not on its length. The second set of values has scattering in proportion to the density of states, which in doped crystals missed measurements by more, nearly always falling short, and sometimes had the wrong sign.", "Doping only moves the Fermi level in the static crystal's bands, which is crude at 10²¹ per cm³. Phonon drag and polarons are left out, and whether the crystal can be so doped or so heated isn't calculated.", "The remaining notes are on the crystal's structure and ground state.", "The gap in r²SCAN+rVV10 is typically 20 to 30% too narrow, by our tests."], "caution": "Some of these results are doubtful; see the notes after them.", "values": {"net_doping_per_cm3": [1e+18, 1e+19, 1e+20, 1e+21], "seebeck_coefficient_microvolt_per_K": {"300 K": [596, 397, 201, 47], "600 K": [668, 470, 274, 115], "900 K": [728, 530, 334, 161]}, "seebeck_coefficient_with_scattering_by_density_of_states_microvolt_per_K": {"300 K": [580, 383, 192, 12], "600 K": [639, 440, 242, 43], "900 K": [673, 474, 276, 80]}, "seebeck_coefficient_by_axis_microvolt_per_K": {"best conducting": {"300 K": [594, 396, 199, 46], "600 K": [666, 468, 272, 117], "900 K": [727, 529, 333, 161]}, "second": {"300 K": [608, 410, 212, 45], "600 K": [674, 476, 278, 106], "900 K": [727, 529, 332, 155]}, "third": {"300 K": [544, 346, 156, 94], "600 K": [670, 473, 285, 161], "900 K": [760, 562, 369, 200]}}, "conductivity_over_relaxation_time_1e18_per_ohm_m_s": {"300 K": [0.017, 0.17, 1.7, 15], "600 K": [0.016, 0.16, 1.6, 14], "900 K": [0.014, 0.14, 1.4, 13]}, "conductivity_over_relaxation_time_by_axis_1e18_per_ohm_m_s": {"best conducting": {"300 K": [0.039, 0.39, 3.9, 31], "600 K": [0.036, 0.36, 3.5, 30], "900 K": [0.032, 0.32, 3.1, 28]}, "second": {"300 K": [0.011, 0.11, 1.2, 11], "600 K": [0.011, 0.11, 1.1, 10], "900 K": [0.01, 0.1, 1.0, 8.9]}, "third": {"300 K": [0.0015, 0.015, 0.12, 1.0], "600 K": [0.0011, 0.011, 0.1, 1.1], "900 K": [0.0011, 0.011, 0.1, 1.1]}}, "fermi_level_below_the_valence_band_top_eV": {"300 K": [-0.12, -0.06, 0.01, 0.17], "600 K": [-0.29, -0.17, -0.04, 0.15], "900 K": [-0.48, -0.3, -0.12, 0.11]}, "conductivity_mass_in_electron_masses": {"300 K": [1.6, 1.6, 1.6, 1.9], "600 K": [1.7, 1.7, 1.8, 2.0], "900 K": [2.0, 2.0, 2.0, 2.3]}, "seebeck_mass_in_electron_masses": {"300 K": [2.2, 2.2, 2.1, 1.6], "600 K": [1.9, 1.9, 1.9, 2.1], "900 K": [2.1, 2.1, 2.1, 2.3]}, "highest_power_factor_over_relaxation_time_1e10_W_per_m_K2_s": {"300 K": 7.2, "600 K": 19, "900 K": 32}, "doping_at_that_power_factor_per_cm3": {"300 K": 1e+20, "600 K": 1e+21, "900 K": 1e+21}, "seebeck_coefficient_at_that_power_factor_microvolt_per_K": {"300 K": 169, "600 K": 115, "900 K": 161}, "gap_of_these_bands_eV": 3.94}, "structure": {"cell": {"a": 19.33, "b": 4.161, "c": 6.302, "beta": 97.08}, "sites": [["Sr", "4i", 0.2437, 0, 0.2526], ["Sb", "4i", 0.0947, 0, 0.8582], ["Sb", "4i", 0.413, 0, 0.7183], ["O", "4i", 0.0986, 0, 0.1835], ["O", "4i", 0.1937, 0, 0.8608], ["O", "4i", 0.3163, 0, 0.605], ["O", "4i", 0.4044, 0, 0.0376]], "relaxed_in": "r²SCAN+rVV10", "starting_structure": "a guess, made by putting other elements into another crystal's structure, and relaxing or resizing it with learned potentials"}, "ground_state": {"method": "r²SCAN+rVV10", "program": "dft", "energy_above_hull_meV_per_atom": 6, "magnetic_order": "none"}, "notes_on_the_results": {"notes": ["The bands are r²SCAN's, corrected by a fit to HSE06's own levels at 36 k-points. Near the edges the fit misses a point that is left out of it by about 6 meV, on average.", "The bands have a gap of 3.94 eV, against a gap of 3.32 eV in r²SCAN with spin–orbit coupling.", "Within 0.3 eV of their top, the valence bands have maxima at the zone-boundary point k = (1, 0, 0) (one valley), at Γ (one valley, 0.23 eV lower) and at a point near k = (0.71, 0.38, −0.5) (2 valleys, 0.25 eV lower). Here k is in the reciprocal axes of the conventional cell. Valleys with a barrier of under 15 meV between them count as one. Where two bands cross, the interpolation can make the crossing look like a valley.", "The sums count the calculated bands' states within 1.2 eV of the band edges, with BoltzTraP2's limit on the Fermi function's argument (fd._FD_XMAX) set to 60. For the second set, our script finds the mean squared velocity at each energy in bins of 0.005 meV, on up to eight randomly shifted k-meshes.", "BoltzTraP2 interpolated the bands from 547 k-points that symmetry leaves distinct, and misses further points near the edges by about 2 meV. The crystal's lattice planes lie up to 9.6 Å apart, so each k-point near a band edge was put on a line of 12 across the zone, at right angles to those planes. As a check, the sums were repeated with lines of half as many, and with a Fourier series that is smoother from one line to the next, each time with other random shifts. That changes the given tables of Seebeck coefficients and conductivities by 1% or less, with a coefficient's size taken as at least 86 μV/K and at most 500.", "The values without an axis are for grains of all orientations side by side. In so low a symmetry the axes are the conductivity's principal ones, which are found anew at each doping and temperature. It can conduct under 5% as well along the third as it does at best, so the coefficient there is of little use.", "The highest power factor is sought among the dopings of 10¹⁷ to 10²¹ per cm³ that give the coefficient the carriers' own sign, and leave the Fermi level within 0.5 eV of the gap. At 600 and 900 K it is still rising at one of those limits.", "The remaining notes are on the crystal's structure and ground state.", "Learned potentials relaxed some other structures of this formula and put them higher, and DFT didn't calculate them, so one may still be lower."]}, "run_times": {"this_property": ["r²SCAN single point, 2 runs (14 atoms): 7 s (36 k-points) and 22 s (162 k-points) on 4 vCPUs (AMD EPYC).", "r²SCAN single point with band energies (14 atoms, 36 k-points, bands at 90 k-points): 9 s on 16 vCPUs (AMD EPYC).", "r²SCAN single point with band energies, 2 runs (14 atoms, 36 k-points): 13 s (bands at 32 k-points) and 14 s (bands at 41 k-points) on 4 vCPUs (AMD EPYC).", "r²SCAN+SOC single point with band energies, 5 runs (14 atoms, 36 k-points): from 8 s (bands at 4 k-points) to 29 s (bands at 107 k-points) on 16 vCPUs (AMD EPYC), summing to 93 s.", "Gaussian-process model of a hybrid's correction to the bands, 3 runs: 1 to 2 s each on 4 vCPUs (AMD EPYC), summing to 4 s.", "HSE06+SOC single point with band energies, 2 runs (14 atoms, 15 k-points, light settings): 49 s (bands at 12 k-points) and 1.8 min (bands at 18 k-points) on 16 vCPUs (AMD EPYC).", "r²SCAN+SOC single point with band energies, 4 runs (14 atoms, 36 k-points, bands at 88 k-points): 61 to 78 s each on 16 vCPUs (Intel Xeon), summing to 4.7 min.", "BoltzTraP2, band interpolation and Boltzmann transport, 3 runs (14 atoms, 8 bands): from 17 s to 19 s (both of those: 547 irreducible k-points) on 4 vCPUs (AMD EPYC), summing to 53 s.", "BoltzTraP2, band interpolation and search for valleys (14 atoms, 8 bands, 201 irreducible k-points): 2 s on 4 vCPUs (AMD EPYC).", "Together these used 2.5 vCPU-hours."]}}